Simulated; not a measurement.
{"material": "amorphous SiO₂/largely crystalline HfO₂ with an oxide layer of 50% Al and 50% W", "family": "dipole layers between amorphous silica and largely crystalline hafnia", "design": {"dopant": "Al", "codopant": "W", "share": 50}, "added_cations_1e14_per_cm2": {"Al": 3.63, "W": 3.63}, "method": "Learned potentials made this structure. NEP89 quenched the two films, and PET-MAD relaxed them, and then, with every mass set to 25 u, melted the middle of the stack at 5000 K, held it at 3200 K for 4.5 ps, cooled it to 1400 K in 9 ps and then to 100 K, and relaxed it. r²SCAN at 500 eV (PAW, Γ point, dipole correction) then relaxed it for up to 12 steps, towards 0.12 eV/Å. Atoms tagged 0 stayed where the potentials put them, and those tagged 2 moved as one body. The undoped stacks' and crystalline oxides' values were calculated beforehand in the DFT code, with the same PAW files. A threshold shift is the vacuum step of a blank, which is the same stack with a layer of HfO₂, less this stack's.", "check_against_measurements": "This method missed its check: for six elements, differences between mean shifts were 0.32 V off, where 0.25 was allowed and predicting no change gives 0.44. That supports a large change's direction, and not its size. The other quantities are unchecked. Measured with Al alone, in other stacks: +40 mV for each 10¹⁴/cm² (Suarez-Segovia et al., IEEE Electron Device Letters), and +0.12 V for 0.56 nm of its oxide (Zheng et al., IEEE Transactions on Electron Devices, 2022). No measured shift was compared for W.", "limits": "There is no silicon channel, gate metal or fixed charge, and the layer was put at the interface by hand. The potentials have no explicit long-range electrostatics. PET-MAD's energies favour large dipoles more than r²SCAN's do, so it probably exaggerates differences between layers. The slab's free faces can set its gap. The melt's height is fixed by an assumed volume for each oxide, which the added thickness mostly repeats.", "note": "This is one small glass. Its step scatters from glass to glass by 0.6 to 1.2 V, depending on the layer, so only the mean of many is a prediction. A state's shares are as the DFT code divides it among the atoms, and another division would give other shares.", "zero_of_the_shifts": "The blank only adds HfO₂ to HfO₂, which should shift nothing, yet its vacuum step lies 0.26 ± 0.05 V from that of the stack with no layer, for an unknown cause. So the zero of these shifts is unsure by about that much, and those from the blank were mostly more negative than the measured ones.", "threshold_shift_of_all_cells_V": {"mean": 0.095, "standard_error": 0.073, "cells": 124, "mean_from_the_stack_with_no_layer": 0.362}, "r2SCAN": {"vacuum_step_hafnia_less_silica_eV": 0.518, "slab_gap_eV": 2.4, "highest_filled_state_shares": {"O": 0.94, "Si": 0.0, "Hf": 0.06, "W": 0.0, "Al": 0.0}, "lowest_empty_state_shares": {"O": 0.38, "Si": 0.0, "Hf": 0.03, "W": 0.58, "Al": 0.01}, "threshold_shift_V": -2.162, "largest_force_left_eV_per_angstrom": 0.074, "dopants": {"Al": {"effective_coordination_number": 3.78, "oxygen_bond_angstrom": 1.757, "share_of_its_oxygens_on_Si": 0.27, "share_of_its_oxygens_on_Hf": 0.47}, "W": {"effective_coordination_number": 4.26, "oxygen_bond_angstrom": 1.809, "share_of_its_oxygens_on_Si": 0.0, "share_of_its_oxygens_on_Hf": 0.62}}, "Si_O_Si_bridges": 47, "oxygens_on_one_Si": 2, "O_O_bonds": 0}, "structure_from_the_learned_potentials": {"cell_angstrom": [10.5, 10.5, 29.0], "elements": "O Si Si O O Si Si O O Si O O Si O O O O O Si O O O O O O O O O Si O O Si O O O Si Si O O O Si O O O Si O O Si O O Si Si Si O Si O O O O Si O O Si Si Si O Si Si O O O O O O Hf O Hf Hf O O O O Hf Hf O Hf O O O O O O Hf Hf O O Hf Hf O O Hf O O Hf Hf O O O O Hf Hf O O Hf O O Hf O O O O O Hf O O Hf O Hf O Hf O O O O Hf O O O Hf O O O O Hf W Al O O O O O W W O Al O O O O O O O O Al O Al O O O W", "tags": "01110100000101101000111101010101000000001111011110100011100101011101100111221122212122111222121122112212222111121121112212121211122222121122112111111111111111111111111111", "positions_angstrom": [[0.079, 10.281, 7.373], [7.204, 2.34, 11.552], [7.103, 5.797, 10.466], [1.127, 3.545, 9.515], [1.404, 2.57, 7.169], [6.593, 3.172, 8.842], [5.028, 10.358, 6.737], [2.867, 2.865, 5.059], [10.083, 4.404, 7.393], [9.795, 4.608, 5.781], [2.537, 8.238, 8.141], [7.58, 2.433, 9.957], [1.362, 2.436, 5.548], [8.828, 8.487, 11.305], [4.042, 0.27, 10.42], [9.0, 10.304, 5.214], [8.241, 5.644, 11.574], [5.268, 10.115, 8.316], [1.043, 3.939, 7.969], [8.203, 4.44, 5.43], [8.581, 9.203, 8.815], [5.664, 6.053, 11.245], [0.648, 2.182, 11.677], [0.58, 8.836, 9.868], [4.459, 1.349, 6.434], [0.091, 10.168, 12.042], [0.972, 0.906, 5.157], [4.379, 8.143, 10.063], [0.024, 10.211, 5.736], [1.376, 4.688, 11.792], [4.045, 9.175, 6.204], [4.495, 1.832, 10.613], [6.815, 3.069, 7.213], [0.403, 8.743, 5.214], [2.076, 5.134, 7.574], [9.358, 0.05, 8.425], [3.682, 5.298, 7.796], [0.218, 3.483, 5.021], [10.279, 6.094, 5.331], [7.656, 1.917, 5.094], [4.351, 6.605, 10.524], [8.833, 3.969, 14.302], [7.014, 3.603, 12.471], [3.18, 2.71, 11.065], [0.621, 7.326, 5.954], [3.941, 5.544, 9.379], [5.737, 1.639, 11.654], [5.031, 9.62, 9.832], [6.519, 9.527, 10.5], [2.228, 7.192, 5.744], [10.424, 8.698, 11.364], [4.264, 2.882, 5.905], [7.805, 0.562, 5.959], [8.265, 0.832, 7.504], [10.052, 1.051, 11.372], [5.13, 2.547, 9.283], [6.794, 4.714, 9.291], [6.435, 10.212, 5.955], [4.238, 3.925, 7.162], [1.514, 6.237, 11.367], [4.31, 6.599, 7.042], [1.333, 6.446, 9.78], [3.308, 7.849, 6.753], [1.645, 3.263, 11.011], [1.142, 7.753, 8.799], [9.781, 0.844, 9.789], [7.058, 3.302, 5.642], [7.786, 8.602, 10.068], [3.16, 6.467, 11.731], [5.545, 3.432, 5.026], [0.199, 7.421, 7.539], [8.66, 1.604, 12.199], [4.393, 4.385, 13.66], [10.268, 1.342, 17.715], [4.14, 3.761, 22.453], [0.259, 3.763, 23.928], [5.676, 8.87, 19.904], [8.378, 5.141, 16.211], [5.556, 5.516, 21.971], [3.026, 5.51, 22.165], [2.7, 0.259, 23.976], [8.122, 0.071, 16.598], [6.804, 2.01, 23.554], [5.541, 5.515, 19.923], [8.278, 5.511, 22.166], [6.805, 9.009, 23.554], [4.478, 9.052, 18.315], [1.998, 10.482, 19.993], [1.95, 5.85, 17.301], [7.95, 7.259, 23.978], [5.509, 3.764, 23.926], [5.553, 2.013, 21.968], [2.945, 3.927, 18.522], [1.555, 9.008, 23.555], [4.194, 5.48, 18.486], [6.637, 4.016, 19.234], [1.555, 5.509, 23.556], [4.142, 7.261, 22.455], [9.456, 5.829, 18.137], [4.318, 7.321, 20.259], [1.555, 2.01, 23.554], [0.259, 0.263, 23.927], [8.557, 3.492, 17.252], [9.392, 3.76, 22.454], [9.391, 7.262, 22.454], [0.258, 7.265, 23.93], [0.304, 2.014, 21.97], [1.165, 3.529, 17.289], [9.686, 10.492, 20.342], [0.197, 5.534, 19.822], [3.205, 7.362, 18.202], [3.027, 9.01, 22.166], [9.359, 3.982, 20.231], [5.546, 2.128, 19.701], [7.95, 0.259, 23.976], [2.171, 0.946, 16.551], [5.908, 7.416, 15.438], [4.382, 3.728, 20.346], [2.7, 7.257, 23.978], [3.026, 2.012, 22.165], [1.214, 3.369, 14.937], [8.277, 9.011, 22.166], [8.429, 7.512, 18.584], [2.701, 3.76, 23.979], [1.667, 4.248, 19.869], [9.391, 0.261, 22.453], [4.78, 0.276, 20.186], [3.134, 0.088, 18.47], [7.605, 1.75, 19.389], [4.14, 0.261, 22.453], [5.508, 0.265, 23.926], [0.306, 5.515, 21.971], [8.277, 2.012, 22.164], [5.508, 7.264, 23.929], [0.679, 8.962, 19.79], [0.305, 9.014, 21.97], [7.35, 6.068, 14.475], [3.466, 3.965, 16.282], [6.806, 5.509, 23.555], [5.556, 9.014, 21.971], [9.582, 7.315, 20.336], [3.766, 2.095, 18.538], [7.951, 3.759, 23.978], [8.768, 0.25, 18.66], [0.737, 1.938, 16.341], [8.274, 3.399, 18.986], [7.314, 7.149, 9.594], [5.859, 1.193, 17.478], [9.806, 8.949, 18.242], [0.667, 7.422, 12.094], [10.297, 5.696, 15.602], [4.801, 3.513, 15.201], [6.56, 0.569, 15.966], [7.396, 6.859, 16.901], [7.851, 4.985, 13.186], [10.131, 1.419, 14.944], [6.834, 7.048, 19.775], [4.353, 7.117, 16.501], [4.903, 7.252, 13.767], [4.845, 1.751, 15.083], [6.261, 4.159, 15.927], [1.601, 7.112, 19.662], [7.306, 9.368, 18.901], [8.813, 2.243, 14.126], [1.983, 8.978, 17.949], [3.774, 6.051, 13.479], [5.924, 9.472, 15.452], [2.297, 5.913, 14.431], [7.304, 1.537, 14.59], [1.42, 5.023, 15.75]]}, "structure_after_r2SCAN": {"cell_angstrom": [10.5, 10.5, 29.0], "elements": "O Si Si O O Si Si O O Si O O Si O O O O O Si O O O O O O O O O Si O O Si O O O Si Si O O O Si O O O Si O O Si O O Si Si Si O Si O O O O Si O O Si Si Si O Si Si O O O O O O Hf O Hf Hf O O O O Hf Hf O Hf O O O O O O Hf Hf O O Hf Hf O O Hf O O Hf Hf O O O O Hf Hf O O Hf O O Hf O O O O O Hf O O Hf O Hf O Hf O O O O Hf O O O Hf O O O O Hf W Al O O O O O W W O Al O O O O O O O O Al O Al O O O W", "tags": "01110100000101101000111101010101000000001111011110100011100101011101100111221122212122111222121122112212222111121121112212121211122222121122112111111111111111111111111111", "positions_angstrom": [[0.079, 10.281, 7.373], [7.25, 2.358, 11.496], [7.148, 5.808, 10.348], [1.15, 3.545, 9.507], [1.404, 2.57, 7.169], [6.59, 3.173, 8.827], [5.028, 10.358, 6.737], [2.867, 2.865, 5.059], [10.083, 4.404, 7.393], [9.795, 4.608, 5.781], [2.537, 8.238, 8.141], [7.594, 2.42, 9.89], [1.362, 2.436, 5.548], [8.836, 8.462, 11.282], [4.072, 0.285, 10.429], [9.0, 10.304, 5.214], [8.36, 5.647, 11.368], [5.268, 10.115, 8.316], [1.043, 3.939, 7.969], [8.203, 4.44, 5.43], [8.588, 9.209, 8.804], [5.73, 6.055, 11.15], [0.701, 2.167, 11.644], [0.573, 8.831, 9.852], [4.459, 1.349, 6.434], [0.092, 10.163, 12.008], [0.972, 0.906, 5.157], [4.407, 8.152, 10.018], [0.024, 10.211, 5.736], [1.411, 4.698, 11.77], [4.045, 9.175, 6.204], [4.521, 1.847, 10.621], [6.815, 3.069, 7.213], [0.403, 8.743, 5.214], [2.076, 5.134, 7.574], [9.358, 0.05, 8.425], [3.682, 5.298, 7.796], [0.218, 3.483, 5.021], [10.279, 6.094, 5.331], [7.656, 1.917, 5.094], [4.395, 6.617, 10.489], [8.982, 4.016, 14.058], [7.06, 3.687, 12.308], [3.212, 2.729, 11.06], [0.621, 7.326, 5.954], [3.955, 5.541, 9.364], [5.785, 1.657, 11.634], [5.052, 9.632, 9.839], [6.543, 9.536, 10.492], [2.228, 7.192, 5.744], [10.432, 8.685, 11.356], [4.264, 2.882, 5.905], [7.805, 0.562, 5.959], [8.265, 0.832, 7.504], [10.096, 1.053, 11.331], [5.13, 2.563, 9.277], [6.81, 4.727, 9.187], [6.435, 10.212, 5.955], [4.238, 3.925, 7.162], [1.562, 6.248, 11.365], [4.31, 6.599, 7.042], [1.353, 6.444, 9.774], [3.308, 7.849, 6.753], [1.679, 3.275, 11.008], [1.146, 7.744, 8.802], [9.828, 0.86, 9.748], [7.058, 3.302, 5.642], [7.793, 8.597, 10.05], [3.204, 6.498, 11.671], [5.545, 3.432, 5.026], [0.199, 7.421, 7.539], [8.707, 1.635, 12.096], [4.534, 4.484, 13.449], [10.452, 1.336, 17.429], [4.277, 3.769, 22.146], [0.395, 3.772, 23.621], [5.823, 8.873, 19.606], [8.505, 5.189, 15.989], [5.692, 5.524, 21.663], [3.162, 5.519, 21.858], [2.837, 0.268, 23.669], [8.238, 0.115, 16.295], [6.94, 2.018, 23.247], [5.698, 5.528, 19.623], [8.414, 5.52, 21.858], [6.941, 9.018, 23.247], [4.647, 9.031, 17.994], [2.164, 10.503, 19.672], [2.062, 5.826, 17.084], [8.086, 7.268, 23.67], [5.646, 3.772, 23.618], [5.69, 2.022, 21.661], [3.106, 3.946, 18.281], [1.692, 9.017, 23.248], [4.351, 5.501, 18.188], [6.781, 4.031, 18.898], [1.691, 5.518, 23.249], [4.278, 7.27, 22.148], [9.555, 5.837, 17.83], [4.46, 7.329, 19.95], [1.691, 2.018, 23.246], [0.395, 0.272, 23.62], [8.727, 3.482, 16.935], [9.528, 3.769, 22.146], [9.527, 7.271, 22.147], [0.395, 7.274, 23.623], [0.44, 2.023, 21.663], [1.317, 3.522, 17.01], [9.837, 10.51, 20.029], [0.335, 5.543, 19.528], [3.345, 7.371, 17.924], [3.164, 9.018, 21.858], [9.498, 3.996, 19.908], [5.695, 2.135, 19.41], [8.087, 0.268, 23.669], [2.351, 0.939, 16.231], [6.051, 7.484, 15.184], [4.529, 3.747, 20.03], [2.836, 7.266, 23.671], [3.163, 2.021, 21.857], [1.356, 3.383, 14.662], [8.413, 9.02, 21.858], [8.568, 7.551, 18.31], [2.837, 3.768, 23.672], [1.808, 4.266, 19.595], [9.527, 0.27, 22.145], [4.927, 0.277, 19.863], [3.313, 0.095, 18.162], [7.748, 1.766, 19.077], [4.276, 0.27, 22.146], [5.645, 0.273, 23.619], [0.442, 5.524, 21.664], [8.413, 2.02, 21.857], [5.644, 7.272, 23.622], [0.84, 8.993, 19.488], [0.442, 9.022, 21.662], [7.498, 6.137, 14.234], [3.609, 4.002, 16.04], [6.942, 5.518, 23.248], [5.692, 9.022, 21.664], [9.724, 7.326, 20.023], [3.9, 2.105, 18.248], [8.087, 3.768, 23.671], [8.92, 0.261, 18.365], [0.914, 1.93, 16.063], [8.415, 3.405, 18.674], [7.314, 7.178, 9.494], [5.969, 1.202, 17.227], [9.957, 8.974, 17.933], [0.697, 7.427, 12.081], [10.428, 5.722, 15.341], [4.947, 3.566, 14.964], [6.665, 0.621, 15.701], [7.5, 6.913, 16.646], [7.985, 5.024, 12.99], [10.292, 1.41, 14.675], [6.977, 7.068, 19.492], [4.46, 7.084, 16.15], [5.076, 7.367, 13.477], [4.971, 1.803, 14.815], [6.416, 4.191, 15.69], [1.745, 7.138, 19.366], [7.456, 9.392, 18.614], [8.958, 2.297, 13.998], [2.144, 8.991, 17.637], [3.925, 6.155, 13.4], [6.03, 9.53, 15.161], [2.414, 5.976, 14.252], [7.412, 1.643, 14.359], [1.533, 5.022, 15.523]]}, "run_times": ["melt and quench of 2 cells with the learned potential PET-MAD, 64 runs (170 atoms): 2,884 to 5,459 s each on 4 vCPUs (AMD EPYC).", "r²SCAN relaxation, 127 runs (170 atoms): 126 to 1,342 s each on 16 vCPUs (AMD EPYC, Intel Xeon).", "HSE06 single point, 4 runs (170 atoms): 478 to 1,537 s each on 16 vCPUs (AMD EPYC, Intel Xeon)."]}